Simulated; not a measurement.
{"formula": "PbVBr4", "space_group": "C2/m", "property": "relaxed structure and formation energy", "method": {"name": "r²SCAN+U+rVV10 (U = 1 eV on V)", "program": "dft", "known_error": "On oxides and halides with a U in our tests, it missed measured formation enthalpies by 0.03 eV per atom and volumes by 2% on average. Its competing phases and elements may have used any of our builds. Put on one zero, their energies agreed within 0.13 meV per atom in nine of ten, but about one magnetic run in fifty ended in another state."}, "notes": ["A learned potential took the relaxation's first steps, and DFT finished it. No distortion of lower symmetry was looked for, except any that an order of spins or orbitals brings, so the crystal may be unstable against one.", "The values with spin–orbit coupling rest on a further run, with no atom moved and the spins started along c. All the others leave it out. In our tests on four compounds of Pb, formation energies lay 0.12 eV per atom below measured enthalpies on average without the coupling, and 0.03 below with it.", "The hull is built from a list of measured and predicted phases of these elements, in the same method. Most of those were relaxed by a learned potential and then loosely by DFT, which in a few left the potential's cell as it was.", "The energies of the metals with a U, and of O₂, F₂ and Cl₂, each have a shift that is fitted to measured formation enthalpies.", "A label such as Br1 counts that element's sites, in the structure's order.", "The formation energy is relative to fcc Pb, V's fitted energy and solid Br₂.", "Our list of phases has no other structure of this formula, so none was compared.", "In our tests on five chlorides and bromides, the gap in r²SCAN with a U was up to 1.5 eV too narrow.", "With spin–orbit coupling a gap in r²SCAN+U+rVV10 is usually too narrow, so it needn't be nearer the real one than the gap without.", "r²SCAN+U+rVV10 can choose the wrong magnetic order, or give one to a crystal that really has none."], "caution": "Some of these results are doubtful; see the notes after them.", "values": {"formation_energy_eV_per_atom": -1.08, "energy_above_hull_meV_per_atom": 52, "band_gap_eV": 2.34, "gap_is_direct": false, "least_direct_gap_eV": 2.36, "density_g_per_cm3": 5.32, "volume_Å3_per_atom": 30.08, "magnetic_order": "ferromagnetic", "kind_of_order_is_decided_in_this_method": false, "net_moment_μB_per_formula_unit": 3.0, "formation_energy_with_spin_orbit_eV_per_atom": -1.032, "band_gap_with_spin_orbit_eV": 1.93, "dimensions_of_bonding": 2, "is_polar": false, "nearest_neighbours_Å": {"V–Br": 2.67, "Pb–Br": 3.01}, "neighbours": {"Pb": "6 Br (4 at 3.01 and 2 at 3.02 Å) [PbBr₆ octahedron, angles 79 to 101°]", "V": "6 Br (2 at 2.67 and 4 at 2.69 Å) [VBr₆ octahedron, angles 84 to 96°]", "Br1": "2 V at 2.69 Å (96° apart) and 1 Pb at 3.02 Å", "Br2": "1 V at 2.67 Å and 2 Pb at 3.01 Å"}, "lowest_mixture_of_other_formulas": [{"formula": "PbBr2", "space_group": "Pnma", "share_of_atoms": 0.5, "formation_energy_eV_per_atom": -1.055, "structure_is_from": "the Materials Project"}, {"formula": "VBr2", "space_group": "P-3m1", "share_of_atoms": 0.5, "formation_energy_eV_per_atom": -1.209, "structure_is_from": "the Materials Project"}], "energy_above_that_mixture_meV_per_atom": 52}, "structure": {"cell": {"a": 12.559, "b": 4.016, "c": 7.323, "beta": 102.27}, "sites": [["Pb", "2a", 0, 0, 0], ["V", "2d", 0, 0.5, 0.5], ["Br", "4i", 0.12, 0, 0.4039], ["Br", "4i", 0.367, 0, 0.1625]], "relaxed_in": "r²SCAN+U+rVV10 (U = 1 eV on V)", "before_relaxation": {"source": "a calculated one from the Alexandria database", "space_group": "C2/m", "cell": {"a": 13.582, "b": 4.068, "c": 7.384, "beta": 101.03}, "sites": [["Pb", "2a", 0, 0, 0], ["V", "2d", 0, 0.5, 0.5], ["Br", "4i", 0.1091, 0, 0.4022], ["Br", "4i", 0.3785, 0, 0.171]]}}, "notes_on_the_results": {"notes": ["Through its 6 Br, Pb shares edges with 2 Pb and 4 V. Through its 6 Br, V shares edges with 4 Pb and 2 V.", "The strongest bonds, judged by their lengths, form layers, and the shortest contact between those is Br–Br at 3.84 Å.", "The magnetic order is undecided, since the lowest states are too close to rank with confidence.", "The gap depends on the order: in r²SCAN+U+rVV10 and on the same k-points, another state, with opposed spins and no net moment, has a gap that is 0.13 eV wider.", "Occupations of the d shells' natural orbitals, out of 1 for each spin, with U = 1 eV on V: V, majority 0.99 × 3, 0.17, 0.16 and minority 0.12 × 2, 0.03 × 3.", "The band gap is indirect, from a point near k = (0.7, 0, 0.01) to Γ. Both edges of the gap belong to the majority spin. The least direct gap within one spin lies at a point near k = (0.42, 0, 0). Here k is in the reciprocal axes of the conventional cell."]}, "run_times": {"relaxation_and_ground_state": ["The learned potential PET-OMat, first guess at the structure, which DFT may not use (6 atoms): 9 s on 4 vCPUs (Intel Xeon).", "r²SCAN+U+rVV10 single point, 10 runs: from 7 s (6 atoms, 60 k-points, light settings) to 21 s (6 atoms, 128 k-points, spin-polarised, light settings) on 4 vCPUs (Intel Xeon), summing to 2.2 min.", "r²SCAN+U+rVV10 single point, 6 runs (spin-polarised, light settings): from 7 s (12 atoms, 30 k-points) to 26 s (24 atoms, 36 k-points) on 16 vCPUs (Intel Xeon), summing to 70 s.", "r²SCAN+U+rVV10 relaxation, 6 runs (spin-polarised): from 9 s (6 atoms, 288 k-points, 2 steps) to 2.1 min (24 atoms, 72 k-points, 4 steps) on 16 vCPUs (Intel Xeon), summing to 3.1 min.", "r²SCAN+U+rVV10 single point with band energies, 2 runs (6 atoms, 288 k-points, spin-polarised): 15 s (bands at 107 k-points) and 42 s (bands at 27 k-points) on 16 vCPUs (Intel Xeon).", "r²SCAN+U+rVV10 single point with band energies (6 atoms, 36 k-points, bands at 17 k-points, spin-polarised): 17 s on 4 vCPUs (Intel Xeon).", "r²SCAN+U+rVV10+SOC single point with band energies, 2 runs (6 atoms, 36 k-points): 19 s (bands at 17 k-points) and 19 s (with a search for the band edges over many further k-points) on 16 vCPUs (Intel Xeon).", "Together these used 1.8 vCPU-hours."]}}